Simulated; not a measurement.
{"property": "energy of a planar fault", "host": "Ge", "host_structure": "hexagonal-diamond", "fault": "I1 stacking fault on (0 0 0 1)", "series": ["The I1 stacking fault on (0 0 0 1) in hexagonal-diamond crystals", "Planar faults in hexagonal-diamond Ge"], "definition": "The energy is the excess over the perfect crystal, for each unit of the fault's area. A negative energy means that the faulted crystal lies below the perfect one.", "method": "r²SCAN, with plane waves and PAW, in a periodic cell of 30 atoms with no vacuum, and one fault in its 50 Å. The stacking defines the structure, so none was searched for. The atoms and the cell relaxed along the normal, keeping the threefold symmetry. The plane waves faded out smoothly about a cutoff of 360 eV, with Gaussian smearing of 0.01 eV, and energies are taken to zero width. It was relaxed on 7×7×1 (generalised) k-points, and its energy is on 12×12×1. The DFT code's search for lower electronic states ran on each final structure, and included magnetic ones. HSE06, PBEsol and LDA repeated it as single points on r²SCAN's structures, at 300, 300 and 300 eV. The structures were scaled by 1.000 for PBEsol and 0.990 for LDA, which brings the pure host to that functional's own volume. HSE06 took the coarser mesh, and its energies add r²SCAN's change from that to the finer one. TASK gave band edges alone. There is no spin–orbit coupling, and no vibration or temperature. Neighbours are listed out to 2.99 Å, or to 1.22 times the nearest one's distance if that is more.", "known_errors": "Against measured intrinsic, I2 and single Shockley faults in 20 semiconductors, the median error was 10% (6 mJ/m²) in r²SCAN, 11% in HSE06, 18% in PBEsol and 29% in LDA. r²SCAN missed by a factor of 1.7 to 4.6 in ZnO, where it was low, and in GaN, InN, BeO, ZnS and ZnSe, where it was high. Other stackings' energies weren't checked. Cells half as long again moved 14 faults' energies by 1.2 mJ/m² (0.5%) on average, and at most by 9 (2.5%).", "fault_energy_mJ_per_m2": {"r2SCAN": -44.3, "HSE06": -39.8, "PBEsol": -40.2, "LDA": -42.2}, "agreement": "The methods agree on the sign. They span 4.5, or 11% of their mean size.", "band_edges": {"about": "These are one-electron levels of the repeated cell, with no exciton. Each shift is from the perfect crystal's edge, aligned by the atoms' potentials midway between faults, and a narrowing over the gap means that the bands overlap. r²SCAN looked for the edges at the crystal's valleys and along lines of the plane's zone, and the other functionals took its best k-points, which are in the cell's first two reciprocal vectors. A share is a level's within 6 Å of a fault's middle, where 27% of the atoms lie. A level that the fault binds weakly or repels depends on the faults' spacing. A shift away from the gap comes from the repetition, and a lone fault has none. Against 12 measured falls of an exciton's energy at stacking faults, HSE06's narrowing had a median error of 23% (0.03 eV). It was within 15% for six of seven faults in 4H-SiC and 78% too large for the (4,1) fault, and 31 to 52% too small in GaN, ZnO and GaAs. Other boundaries' levels weren't checked. Cells half as long again moved five narrowings by 0.02 eV (14%) on average, and more than doubled 3C-SiC's, which is polar.", "HSE06": {"perfect_gap_eV": 0.397, "narrowing_eV": -0.018, "last_filled_level": {"shift_eV": -0.012, "share_near_a_fault": 0.18, "k_in_the_plane": [0.0, 0.0]}, "first_empty_level": {"shift_eV": 0.006, "share_near_a_fault": 0.11, "k_in_the_plane": [0.0, 0.0]}}, "r2SCAN": {"perfect_gap_eV": 0.097, "narrowing_eV": -0.017, "last_filled_level": {"shift_eV": -0.012, "share_near_a_fault": 0.18, "k_in_the_plane": [0.0, 0.0]}, "first_empty_level": {"shift_eV": 0.005, "share_near_a_fault": 0.11, "k_in_the_plane": [0.0, 0.0]}}, "TASK": {"perfect_gap_eV": 0.494, "narrowing_eV": -0.017, "last_filled_level": {"shift_eV": -0.012, "share_near_a_fault": 0.19, "k_in_the_plane": [0.0, 0.0]}, "first_empty_level": {"shift_eV": 0.005, "share_near_a_fault": 0.11, "k_in_the_plane": [0.0, 0.0]}}, "agreement_on_the_narrowing": "The methods agree on the sign. They span 0.001, or 6% of their mean size."}, "at_the_fault_r2SCAN": {"energy_for_each_cell_of_the_plane_meV": -38.2, "area_of_that_cell_ang2": 13.83, "on_the_coarser_mesh_mJ_per_m2": -43.8, "expansion_along_the_normal_ang": -0.028, "before_relaxing_mJ_per_m2": -42.3, "layers_by_cubic_or_hexagonal_stacking": "hhhhhhhchhhhhhh", "nearest_inequivalent_atoms": [{"element": "Ge", "height_ang": -5.36, "stacking": "hexagonal", "neighbours_ang": "3 Ge at 2.453, 1 Ge at 2.471", "bader_charge_e": 0.0}, {"element": "Ge", "height_ang": -4.53, "stacking": "hexagonal", "neighbours_ang": "3 Ge at 2.453, 1 Ge at 2.473", "bader_charge_e": 0.0}, {"element": "Ge", "height_ang": -2.05, "stacking": "hexagonal", "neighbours_ang": "3 Ge at 2.451, 1 Ge at 2.473", "bader_charge_e": 0.0}, {"element": "Ge", "height_ang": -1.23, "stacking": "cubic", "neighbours_ang": "4 Ge at 2.451", "bader_charge_e": 0.0}]}, "perfect_crystal_r2SCAN": {"space_group": "P6_3/mmc (194)", "unstrained_cell_to_which_the_indices_refer": {"a_ang": 3.997, "b_ang": 3.997, "c_ang": 6.604, "alpha": 90.0, "beta": 90.0, "gamma": 120.0}, "bulk_modulus_at_fixed_shape_and_sites_GPa": 72, "unstrained_gap_eV": 0.1, "atoms": [{"element": "Ge", "neighbours_ang": "3 Ge at 2.453, 1 Ge at 2.470", "bader_charge_e": 0.0}]}, "structure_r2SCAN": {"space_group": "R-3m (166)", "cell_ang": [[3.997, 0.0, 0.0], [1.998, 3.461, 0.0], [-1.998, 1.154, 49.506]], "atoms_ang": ["Ge 0.000 0.000 0.014", "Ge 1.998 3.461 2.484", "Ge 1.998 1.154 3.316", "Ge 1.998 1.154 5.786", "Ge 1.998 3.461 6.617", "Ge 1.998 3.461 9.088", "Ge 1.998 1.154 9.919", "Ge 1.998 1.154 12.390", "Ge 1.998 3.461 13.221", "Ge 1.998 3.461 15.692", "Ge 1.998 1.154 16.523", "Ge 1.998 1.154 18.994", "Ge 1.998 3.461 19.825", "Ge 1.998 3.461 22.298", "Ge 1.998 1.154 23.125", "Ge 1.998 1.154 25.577", "Ge 0.000 2.307 26.404", "Ge 0.000 2.307 28.877", "Ge 1.998 1.154 29.708", "Ge 1.998 1.154 32.179", "Ge 0.000 2.307 33.010", "Ge 0.000 2.307 35.481", "Ge 1.998 1.154 36.312", "Ge 1.998 1.154 38.782", "Ge 0.000 2.307 39.614", "Ge 0.000 2.307 42.084", "Ge 1.998 1.154 42.915", "Ge 1.998 1.154 45.386", "Ge 0.000 2.307 46.217", "Ge 0.000 2.307 48.688"]}, "run_times": ["r²SCAN relaxation of the perfect crystal, in the DFT code (4 atoms): 14 s on 8 vCPUs (AMD EPYC).", "r²SCAN relaxation of a fault, with single points of it and of the perfect crystal, in the DFT code (30 atoms): 277 s on 16 vCPUs (Intel Xeon 6975P-C).", "HSE06 single points on r²SCAN's structures, in the DFT code (32 atoms): 522 s on 16 vCPUs (Intel Xeon 6975P-C).", "PBEsol search for the perfect crystal's volume, in the DFT code (4 atoms): 8 s on 8 vCPUs (Intel Xeon).", "PBEsol single points on r²SCAN's structures, in the DFT code (30 atoms): 112 s on 16 vCPUs (Intel Xeon 6975P-C).", "LDA search for the perfect crystal's volume, in the DFT code (4 atoms): 8 s on 8 vCPUs (Intel Xeon).", "LDA single points on r²SCAN's structures, in the DFT code (30 atoms): 184 s on 16 vCPUs (Intel Xeon Platinum 8488C).", "TASK single points on r²SCAN's structures, in the DFT code (30 atoms): 501 s on 16 vCPUs (Intel Xeon 6975P-C)."]}